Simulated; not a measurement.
{"series": "Metals through monolayer 1T-HfS₂ with one S vacancy in the upper face", "what_changes": "the metal", "about": "These values are gathered from the members' own records, and the series may have further members that aren't given here. A pair of members is compared in the methods that have both. The methods disagree on it if two put it in opposite orders, each by more than any stated margin, and it's otherwise too close to tell if one is within that margin. Signs are counted likewise. A percentage is null where the mean size is within the margin. Agreement between methods doesn't show that they're right.", "quantities": [{"quantity": "the barrier for one neutral atom to pass through, from where it lands on the upper face (0 where it falls into the opening; a low one can hide a deep trap, as it leaves out the energy to get away), in eV", "methods_and_checks": ["Plane-wave PAW DFT in our DFT code, on a neutral, free-standing sheet. r²SCAN+rVV10 (in TaS₂ and NbS₂, rev-vdW-DF2) relaxed the minima and paths, which the learned potential PET-MAD-S 1.6 proposed, and the other functionals are single points at its structures. The barriers are unchecked, as we found no measured one for a metal's passage through a known opening. Against related measurements, mostly on supported sheets or bulk crystals, r²SCAN+rVV10 missed two of our marks. Taking a top under the free atom's energy plus 0.3 eV as passable, it gave 4 of 5 reported outcomes (3 of them inferred with DFT's help), but not the only one that was blocked, Au at bilayer silica. For K on graphene it gave a binding 46% (0.46 eV) stronger, and a height just over 7% lower, than those on graphite, against marks of 25% and 7%. It met our marks on 6 bond lengths in graphene's holes (1.2% off on average; 4 are EXAFS fits of N-doped carbon powders) and on adatoms' sites and magnetism (5 of 6 right, but not Co's site). The search can miss a lower path or minimum. A second one, with other random starts and twice the effort, moved 5 of 58 random cases' barriers by over 0.1 eV: one down by 0.4 eV (53%), and four up by 8 to 14%. Another learned potential led DFT to a barrier over 0.1 eV lower in 2 of 27 (by 4 to 5%), and to such a deeper minimum in 1 of 28 (by 7% of its binding). Cells about twice as large moved 10 barriers by 0.05 eV on average (1.5% of their mean, but 45% of the smallest), and their binding energies by up to 7%, though the cases that depend most on the k-mesh weren't among them. In 4 cases VASP, on the same structures, differed by up to 0.02 eV in the barrier (at most 8%) and up to 0.13 eV in the binding energy (29% of that one)."], "members": [{"member": "Li", "note": "A trap lies on the path, out of which the atom has to climb about 2.4 eV in r²SCAN+rVV10, more than the barrier from above.", "r²SCAN+rVV10": 2.19, "HSE06+rVV10": 2.27, "rev-vdW-DF2": 1.86, "RPBE": 1.99}, {"member": "Na", "r²SCAN+rVV10": 3.53, "HSE06+rVV10": 3.61, "rev-vdW-DF2": 3.17, "RPBE": 3.25}, {"member": "Mg", "note": "In r²SCAN+rVV10 the cell's moment is 2 μB at the upper landing and 0 at the top, so the barrier assumes that the spin changes freely on the way. The finer k-mesh moved r²SCAN+rVV10's barrier from 2.91 to 3.22 eV, so it probably depends on the cell's size too. On that mesh the guest leaves a band partly filled, which at this coverage costs an energy that a lone atom wouldn't pay.", "r²SCAN+rVV10": 3.22, "HSE06+rVV10": 3.26, "rev-vdW-DF2": 2.9, "RPBE": 2.91}, {"member": "Al", "r²SCAN+rVV10": 2.28, "HSE06+rVV10": 2.34, "rev-vdW-DF2": 2.06, "RPBE": 2.24}, {"member": "K", "r²SCAN+rVV10": 4.65, "HSE06+rVV10": 4.55, "rev-vdW-DF2": 4.22, "RPBE": 4.51}, {"member": "Ca", "note": "In r²SCAN+rVV10 the cell's moment is 2 μB at the upper landing and 0 at the top, so the barrier assumes that the spin changes freely on the way.", "r²SCAN+rVV10": 3.15, "HSE06+rVV10": 3.25, "rev-vdW-DF2": 2.78, "RPBE": 2.71}, {"member": "Sc", "note": "The finer k-mesh moved r²SCAN+rVV10's barrier from 2.19 to 2.55 eV, so it probably depends on the cell's size too. On that mesh the guest leaves a band partly filled, which at this coverage costs an energy that a lone atom wouldn't pay.", "r²SCAN+rVV10": 2.55, "HSE06+rVV10": 2.48, "rev-vdW-DF2": 2.08, "RPBE": 2.21}, {"member": "Ti", "note": "The finer k-mesh moved r²SCAN+rVV10's barrier from 2.05 to 2.34 eV, so it probably depends on the cell's size too. On that mesh the guest leaves a band partly filled, which at this coverage costs an energy that a lone atom wouldn't pay.", "r²SCAN+rVV10": 2.34, "HSE06+rVV10": 2.38, "rev-vdW-DF2": 1.73, "RPBE": 1.88}, {"member": "V", "note": "In r²SCAN+rVV10 the cell's moment is 1 μB at the upper landing and 5 at the top, so the barrier assumes that the spin changes freely on the way.", "r²SCAN+rVV10": 1.94, "HSE06+rVV10": 2.19, "rev-vdW-DF2": 1.88, "RPBE": 2.19}, {"member": "Cr", "note": "In r²SCAN+rVV10 the cell's moment is 4 μB at the upper landing and 6 at the top, so the barrier assumes that the spin changes freely on the way.", "r²SCAN+rVV10": 2.07, "HSE06+rVV10": 2.28, "rev-vdW-DF2": 1.86, "RPBE": 2.19}, {"member": "Mn", "r²SCAN+rVV10": 2.17, "HSE06+rVV10": 2.4, "rev-vdW-DF2": 1.73, "RPBE": 2.1}, {"member": "Fe", "note": "In r²SCAN+rVV10 the cell's moment is 2 μB at the upper landing and 4 at the top, so the barrier assumes that the spin changes freely on the way.", "r²SCAN+rVV10": 1.51, "HSE06+rVV10": 1.87, "rev-vdW-DF2": 1.35, "RPBE": 1.63}, {"member": "Co", "r²SCAN+rVV10": 1.43, "HSE06+rVV10": 1.81, "rev-vdW-DF2": 0.84, "RPBE": 1.3}, {"member": "Ni", "r²SCAN+rVV10": 1.63, "HSE06+rVV10": 1.68, "rev-vdW-DF2": 1.54, "RPBE": 1.83}, {"member": "Cu", "r²SCAN+rVV10": 1.53, "HSE06+rVV10": 1.78, "rev-vdW-DF2": 1.6, "RPBE": 1.88}, {"member": "Zn", "r²SCAN+rVV10": 1.79, "HSE06+rVV10": 2.09, "rev-vdW-DF2": 2.07, "RPBE": 2.27}, {"member": "Ga", "r²SCAN+rVV10": 2.59, "HSE06+rVV10": 2.65, "rev-vdW-DF2": 2.68, "RPBE": 2.67}, {"member": "Sr", "note": "In r²SCAN+rVV10 the cell's moment is 2 μB at the upper landing and 0 at the top, so the barrier assumes that the spin changes freely on the way. The highest band stopped early, with forces of up to 0.06 eV/Å, though its top had settled.", "r²SCAN+rVV10": 3.51, "HSE06+rVV10": 3.63, "rev-vdW-DF2": 3.11, "RPBE": 3.26}, {"member": "Zr", "note": "On the way from below the atom meets a trap, out of which it has to climb about 2.6 eV in r²SCAN+rVV10, more than the barrier from that side. The finer k-mesh moved r²SCAN+rVV10's barrier from 1.91 to 2.48 eV, so it probably depends on the cell's size too.", "r²SCAN+rVV10": 2.48, "HSE06+rVV10": 2.61, "rev-vdW-DF2": 1.94, "RPBE": 1.89}, {"member": "Nb", "r²SCAN+rVV10": 2.39, "HSE06+rVV10": 2.35, "rev-vdW-DF2": 1.93, "RPBE": 2.12}, {"member": "Mo", "note": "In r²SCAN+rVV10 the cell's moment is 0 μB at the upper landing and 2 at the top, so the barrier assumes that the spin changes freely on the way.", "r²SCAN+rVV10": 2.54, "HSE06+rVV10": 2.71, "rev-vdW-DF2": 2.15, "RPBE": 2.28}, {"member": "Ru", "note": "In r²SCAN+rVV10 the cell's moment is 2 μB at the upper landing and 0 at the top, so the barrier assumes that the spin changes freely on the way. The finer k-mesh moved r²SCAN+rVV10's binding energy from 5.20 to 5.50 eV, so it probably depends on the cell's size too.", "r²SCAN+rVV10": 1.57, "HSE06+rVV10": 1.7, "rev-vdW-DF2": 1.25, "RPBE": 1.6}, {"member": "Rh", "note": "The finer k-mesh moved r²SCAN+rVV10's binding energy from 5.21 to 5.51 eV, so it probably depends on the cell's size too.", "r²SCAN+rVV10": 1.42, "HSE06+rVV10": 1.36, "rev-vdW-DF2": 1.36, "RPBE": 1.63}, {"member": "Pd", "r²SCAN+rVV10": 2.73, "HSE06+rVV10": 2.69, "rev-vdW-DF2": 2.45, "RPBE": 2.68}, {"member": "Ag", "r²SCAN+rVV10": 3.2, "HSE06+rVV10": 3.37, "rev-vdW-DF2": 3.14, "RPBE": 3.51}, {"member": "Cd", "r²SCAN+rVV10": 3.59, "HSE06+rVV10": 3.7, "rev-vdW-DF2": 3.59, "RPBE": 3.86}, {"member": "In", "r²SCAN+rVV10": 3.88, "HSE06+rVV10": 3.95, "rev-vdW-DF2": 3.73, "RPBE": 3.8}, {"member": "Sn", "note": "In r²SCAN+rVV10 the cell's moment is 2 μB at the upper landing and 0 at the top, so the barrier assumes that the spin changes freely on the way.", "r²SCAN+rVV10": 3.95, "HSE06+rVV10": 3.85, "rev-vdW-DF2": 3.83, "RPBE": 3.89}, {"member": "Sb", "note": "The finer k-mesh moved r²SCAN+rVV10's binding energy from 2.80 to 3.34 eV, so it probably depends on the cell's size too. The finer k-mesh moved r²SCAN+rVV10's barrier from 3.99 to 4.75 eV, so it probably depends on the cell's size too.", "r²SCAN+rVV10": 4.75, "HSE06+rVV10": 4.75, "rev-vdW-DF2": 4.09, "RPBE": 4.15}, {"member": "Cs", "note": "The finer k-mesh moved r²SCAN+rVV10's barrier from 6.03 to 6.29 eV, so it probably depends on the cell's size too. On that mesh the guest leaves a band partly filled, which at this coverage costs an energy that a lone atom wouldn't pay.", "r²SCAN+rVV10": 6.29, "HSE06+rVV10": 6.04, "rev-vdW-DF2": 5.74, "RPBE": 6.18}, {"member": "Hf", "r²SCAN+rVV10": 2.34, "HSE06+rVV10": 2.44, "rev-vdW-DF2": 2.13, "RPBE": 2.2}, {"member": "Ta", "r²SCAN+rVV10": 2.35, "HSE06+rVV10": 2.45, "rev-vdW-DF2": 1.96, "RPBE": 2.21}, {"member": "W", "note": "In r²SCAN+rVV10 the cell's moment is 0 μB at the upper landing and 2 at the top, so the barrier assumes that the spin changes freely on the way.", "r²SCAN+rVV10": 2.1, "HSE06+rVV10": 2.22, "rev-vdW-DF2": 1.88, "RPBE": 1.93}, {"member": "Re", "r²SCAN+rVV10": 1.65, "HSE06+rVV10": 1.74, "rev-vdW-DF2": 1.45, "RPBE": 1.61}, {"member": "Ir", "r²SCAN+rVV10": 1.73, "HSE06+rVV10": 1.72, "rev-vdW-DF2": 1.67, "RPBE": 1.9}, {"member": "Pt", "r²SCAN+rVV10": 2.96, "HSE06+rVV10": 2.97, "rev-vdW-DF2": 2.89, "RPBE": 3.15}, {"member": "Au", "r²SCAN+rVV10": 4.05, "HSE06+rVV10": 4.02, "rev-vdW-DF2": 3.63, "RPBE": 3.48}, {"member": "Pb", "r²SCAN+rVV10": 4.71, "HSE06+rVV10": 4.54, "rev-vdW-DF2": 4.44, "RPBE": 4.72}], "agreement": {"margin": 0.1, "all methods": {"on_each_member's_sign": {"agree": 38, "disagree": 0}, "on_each_pair's_order": {"agree": 556, "disagree": 48, "too_close_to_tell": 99}}, "HSE06+rVV10 against r²SCAN+rVV10": {"on_each_member's_sign": {"agree": 38, "disagree": 0}, "on_each_pair's_order": {"agree": 623, "disagree": 5, "too_close_to_tell": 75}, "mean_difference": 0.0774, "mean_absolute_difference_as_percent_of_the_mean_size": 4.5, "mean_absolute_difference_in_changes_between_members_as_percent_of_their_mean_size": 12.5}, "rev-vdW-DF2 against r²SCAN+rVV10": {"on_each_member's_sign": {"agree": 38, "disagree": 0}, "on_each_pair's_order": {"agree": 599, "disagree": 21, "too_close_to_tell": 83}, "mean_difference": -0.264, "mean_absolute_difference_as_percent_of_the_mean_size": 10.4, "mean_absolute_difference_in_changes_between_members_as_percent_of_their_mean_size": 19.9}, "RPBE against r²SCAN+rVV10": {"on_each_member's_sign": {"agree": 38, "disagree": 0}, "on_each_pair's_order": {"agree": 575, "disagree": 27, "too_close_to_tell": 101}, "mean_difference": -0.0776, "mean_absolute_difference_as_percent_of_the_mean_size": 8.1, "mean_absolute_difference_in_changes_between_members_as_percent_of_their_mean_size": 25.1}}}, {"quantity": "the atom's binding energy in the deepest minimum that was found at the opening with the sheet's atoms in their places, from the free atom (positive where it binds), in eV", "methods_and_checks": ["Plane-wave PAW DFT in our DFT code, on a neutral, free-standing sheet. r²SCAN+rVV10 (in TaS₂ and NbS₂, rev-vdW-DF2) relaxed the minima and paths, which the learned potential PET-MAD-S 1.6 proposed, and the other functionals are single points at its structures. The barriers are unchecked, as we found no measured one for a metal's passage through a known opening. Against related measurements, mostly on supported sheets or bulk crystals, r²SCAN+rVV10 missed two of our marks. Taking a top under the free atom's energy plus 0.3 eV as passable, it gave 4 of 5 reported outcomes (3 of them inferred with DFT's help), but not the only one that was blocked, Au at bilayer silica. For K on graphene it gave a binding 46% (0.46 eV) stronger, and a height just over 7% lower, than those on graphite, against marks of 25% and 7%. It met our marks on 6 bond lengths in graphene's holes (1.2% off on average; 4 are EXAFS fits of N-doped carbon powders) and on adatoms' sites and magnetism (5 of 6 right, but not Co's site). The search can miss a lower path or minimum. A second one, with other random starts and twice the effort, moved 5 of 58 random cases' barriers by over 0.1 eV: one down by 0.4 eV (53%), and four up by 8 to 14%. Another learned potential led DFT to a barrier over 0.1 eV lower in 2 of 27 (by 4 to 5%), and to such a deeper minimum in 1 of 28 (by 7% of its binding). Cells about twice as large moved 10 barriers by 0.05 eV on average (1.5% of their mean, but 45% of the smallest), and their binding energies by up to 7%, though the cases that depend most on the k-mesh weren't among them. In 4 cases VASP, on the same structures, differed by up to 0.02 eV in the barrier (at most 8%) and up to 0.13 eV in the binding energy (29% of that one)."], "members": [{"member": "Li", "note": "In r²SCAN+rVV10 a minimum away from the opening lies 0.12 eV deeper.", "r²SCAN+rVV10": 2.58, "HSE06+rVV10": 2.49, "rev-vdW-DF2": 2.58, "RPBE": 2.35}, {"member": "Na", "note": "In r²SCAN+rVV10 a minimum away from the opening lies 0.22 eV deeper.", "r²SCAN+rVV10": 2.16, "HSE06+rVV10": 2.19, "rev-vdW-DF2": 1.89, "RPBE": 1.71}, {"member": "Mg", "note": "The finer k-mesh moved r²SCAN+rVV10's barrier from 2.91 to 3.22 eV, so it probably depends on the cell's size too. On that mesh the guest leaves a band partly filled, which at this coverage costs an energy that a lone atom wouldn't pay.", "r²SCAN+rVV10": 1.77, "HSE06+rVV10": 1.75, "rev-vdW-DF2": 1.44, "RPBE": 1.16}, {"member": "Al", "r²SCAN+rVV10": 2.7, "HSE06+rVV10": 2.71, "rev-vdW-DF2": 2.51, "RPBE": 2.12}, {"member": "K", "note": "In r²SCAN+rVV10 a minimum away from the opening lies 0.16 eV deeper.", "r²SCAN+rVV10": 2.58, "HSE06+rVV10": 2.5, "rev-vdW-DF2": 2.32, "RPBE": 2.06}, {"member": "Ca", "note": "In r²SCAN+rVV10 a minimum away from the opening lies 0.15 eV deeper.", "r²SCAN+rVV10": 3.47, "HSE06+rVV10": 3.26, "rev-vdW-DF2": 3.08, "RPBE": 2.69}, {"member": "Sc", "note": "In r²SCAN+rVV10 a minimum away from the opening lies 0.21 eV deeper. The finer k-mesh moved r²SCAN+rVV10's barrier from 2.19 to 2.55 eV, so it probably depends on the cell's size too. On that mesh the guest leaves a band partly filled, which at this coverage costs an energy that a lone atom wouldn't pay.", "r²SCAN+rVV10": 4.32, "HSE06+rVV10": 4.11, "rev-vdW-DF2": 4.21, "RPBE": 3.7}, {"member": "Ti", "note": "In r²SCAN+rVV10 a minimum away from the opening lies 0.09 eV deeper. The finer k-mesh moved r²SCAN+rVV10's barrier from 2.05 to 2.34 eV, so it probably depends on the cell's size too. On that mesh the guest leaves a band partly filled, which at this coverage costs an energy that a lone atom wouldn't pay.", "r²SCAN+rVV10": 4.46, "HSE06+rVV10": 4.29, "rev-vdW-DF2": 4.96, "RPBE": 4.33}, {"member": "V", "r²SCAN+rVV10": 3.68, "HSE06+rVV10": 3.29, "rev-vdW-DF2": 4.27, "RPBE": 3.58}, {"member": "Cr", "r²SCAN+rVV10": 2.55, "HSE06+rVV10": 2.55, "rev-vdW-DF2": 2.45, "RPBE": 1.98}, {"member": "Mn", "r²SCAN+rVV10": 2.77, "HSE06+rVV10": 2.13, "rev-vdW-DF2": 3.04, "RPBE": 2.47}, {"member": "Fe", "r²SCAN+rVV10": 3.84, "HSE06+rVV10": 2.9, "rev-vdW-DF2": 4.03, "RPBE": 3.33}, {"member": "Co", "r²SCAN+rVV10": 4.38, "HSE06+rVV10": 3.22, "rev-vdW-DF2": 4.85, "RPBE": 3.97}, {"member": "Ni", "r²SCAN+rVV10": 4.61, "HSE06+rVV10": 3.75, "rev-vdW-DF2": 4.72, "RPBE": 3.96}, {"member": "Cu", "r²SCAN+rVV10": 3.69, "HSE06+rVV10": 3.35, "rev-vdW-DF2": 3.3, "RPBE": 2.73}, {"member": "Zn", "r²SCAN+rVV10": 1.14, "HSE06+rVV10": 1.16, "rev-vdW-DF2": 0.94, "RPBE": 0.46}, {"member": "Ga", "r²SCAN+rVV10": 2.43, "HSE06+rVV10": 2.52, "rev-vdW-DF2": 2.32, "RPBE": 1.83}, {"member": "Sr", "note": "The highest band stopped early, with forces of up to 0.06 eV/Å, though its top had settled.", "r²SCAN+rVV10": 3.57, "HSE06+rVV10": 3.41, "rev-vdW-DF2": 3.12, "RPBE": 2.73}, {"member": "Zr", "note": "In r²SCAN+rVV10 a minimum away from the opening lies 0.33 eV deeper. The finer k-mesh moved r²SCAN+rVV10's barrier from 1.91 to 2.48 eV, so it probably depends on the cell's size too.", "r²SCAN+rVV10": 5.32, "HSE06+rVV10": 5.78, "rev-vdW-DF2": 5.73, "RPBE": 5.0}, {"member": "Nb", "r²SCAN+rVV10": 5.07, "HSE06+rVV10": 5.29, "rev-vdW-DF2": 5.63, "RPBE": 4.74}, {"member": "Mo", "r²SCAN+rVV10": 3.69, "HSE06+rVV10": 3.89, "rev-vdW-DF2": 4.34, "RPBE": 3.35}, {"member": "Ru", "note": "The finer k-mesh moved r²SCAN+rVV10's binding energy from 5.20 to 5.50 eV, so it probably depends on the cell's size too.", "r²SCAN+rVV10": 5.5, "HSE06+rVV10": 5.29, "rev-vdW-DF2": 5.85, "RPBE": 4.75}, {"member": "Rh", "note": "The finer k-mesh moved r²SCAN+rVV10's binding energy from 5.21 to 5.51 eV, so it probably depends on the cell's size too.", "r²SCAN+rVV10": 5.51, "HSE06+rVV10": 5.15, "rev-vdW-DF2": 5.63, "RPBE": 4.61}, {"member": "Pd", "r²SCAN+rVV10": 5.38, "HSE06+rVV10": 4.9, "rev-vdW-DF2": 4.79, "RPBE": 3.9}, {"member": "Ag", "r²SCAN+rVV10": 3.26, "HSE06+rVV10": 3.15, "rev-vdW-DF2": 2.89, "RPBE": 2.16}, {"member": "Cd", "r²SCAN+rVV10": 1.22, "HSE06+rVV10": 1.25, "rev-vdW-DF2": 0.96, "RPBE": 0.38}, {"member": "In", "r²SCAN+rVV10": 2.44, "HSE06+rVV10": 2.56, "rev-vdW-DF2": 2.3, "RPBE": 1.75}, {"member": "Sn", "r²SCAN+rVV10": 2.97, "HSE06+rVV10": 3.1, "rev-vdW-DF2": 3.01, "RPBE": 2.36}, {"member": "Sb", "note": "The finer k-mesh moved r²SCAN+rVV10's binding energy from 2.80 to 3.34 eV, so it probably depends on the cell's size too. The finer k-mesh moved r²SCAN+rVV10's barrier from 3.99 to 4.75 eV, so it probably depends on the cell's size too.", "r²SCAN+rVV10": 3.34, "HSE06+rVV10": 3.64, "rev-vdW-DF2": 3.11, "RPBE": 2.27}, {"member": "Cs", "note": "The finer k-mesh moved r²SCAN+rVV10's barrier from 6.03 to 6.29 eV, so it probably depends on the cell's size too. On that mesh the guest leaves a band partly filled, which at this coverage costs an energy that a lone atom wouldn't pay.", "r²SCAN+rVV10": 2.89, "HSE06+rVV10": 2.83, "rev-vdW-DF2": 2.63, "RPBE": 2.28}, {"member": "Hf", "note": "In r²SCAN+rVV10 a minimum away from the opening lies 0.11 eV deeper.", "r²SCAN+rVV10": 5.39, "HSE06+rVV10": 5.52, "rev-vdW-DF2": 5.29, "RPBE": 4.61}, {"member": "Ta", "r²SCAN+rVV10": 5.88, "HSE06+rVV10": 5.96, "rev-vdW-DF2": 5.95, "RPBE": 5.15}, {"member": "W", "r²SCAN+rVV10": 4.84, "HSE06+rVV10": 5.0, "rev-vdW-DF2": 5.36, "RPBE": 4.3}, {"member": "Re", "r²SCAN+rVV10": 4.91, "HSE06+rVV10": 4.76, "rev-vdW-DF2": 4.97, "RPBE": 4.05}, {"member": "Ir", "r²SCAN+rVV10": 6.64, "HSE06+rVV10": 6.49, "rev-vdW-DF2": 6.59, "RPBE": 5.5}, {"member": "Pt", "r²SCAN+rVV10": 7.63, "HSE06+rVV10": 7.33, "rev-vdW-DF2": 7.2, "RPBE": 6.16}, {"member": "Au", "r²SCAN+rVV10": 4.75, "HSE06+rVV10": 4.51, "rev-vdW-DF2": 4.27, "RPBE": 3.36}, {"member": "Pb", "r²SCAN+rVV10": 2.92, "HSE06+rVV10": 3.08, "rev-vdW-DF2": 2.99, "RPBE": 2.33}], "agreement": {"margin": 0.1, "all methods": {"on_each_member's_sign": {"agree": 38, "disagree": 0}, "on_each_pair's_order": {"agree": 585, "disagree": 57, "too_close_to_tell": 61}}, "HSE06+rVV10 against r²SCAN+rVV10": {"on_each_member's_sign": {"agree": 38, "disagree": 0}, "on_each_pair's_order": {"agree": 631, "disagree": 32, "too_close_to_tell": 40}, "mean_difference": -0.137, "mean_absolute_difference_as_percent_of_the_mean_size": 6.5, "mean_absolute_difference_in_changes_between_members_as_percent_of_their_mean_size": 21.4}, "rev-vdW-DF2 against r²SCAN+rVV10": {"on_each_member's_sign": {"agree": 38, "disagree": 0}, "on_each_pair's_order": {"agree": 637, "disagree": 16, "too_close_to_tell": 50}, "mean_difference": -0.0192, "mean_absolute_difference_as_percent_of_the_mean_size": 7.3, "mean_absolute_difference_in_changes_between_members_as_percent_of_their_mean_size": 23.0}, "RPBE against r²SCAN+rVV10": {"on_each_member's_sign": {"agree": 38, "disagree": 0}, "on_each_pair's_order": {"agree": 631, "disagree": 26, "too_close_to_tell": 46}, "mean_difference": -0.686, "mean_absolute_difference_as_percent_of_the_mean_size": 17.8, "mean_absolute_difference_in_changes_between_members_as_percent_of_their_mean_size": 22.1}}}]}